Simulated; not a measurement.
{"formula": "Ac6NpO12", "space_group": "R-3", "property": "relaxed structure and formation energy", "method": {"name": "r²SCAN+U (U = 1 eV on Np)", "program": "dft", "known_error": "On 18 oxides and halides of Np and Pu in our tests, each left out of the fit of its elements' energies, it missed measured formation enthalpies by 0.04 eV per atom on average, but, partly against estimated enthalpies, it put some halides 0.05 to 0.27 too low."}, "notes": ["A learned potential took the relaxation's first steps, and DFT finished it. No distortion of lower symmetry was looked for, except any that an order of spins or orbitals brings, so the crystal may be unstable against one.", "The values with spin–orbit coupling rest on a further run, with no atom moved and the spins started along c. All the others leave it out.", "The hull is built from a list of measured and predicted phases of these elements, in the same method. Most of those were relaxed by a learned potential and then loosely by DFT, which in a few left the potential's cell as it was.", "The energies of the metals with a U, and of O₂, F₂ and Cl₂, each have a shift that is fitted to measured formation enthalpies.", "A label such as O1 counts that element's sites, in the structure's order.", "The formation energy is relative to fcc Ac, Np's fitted energy and O₂'s fitted energy.", "Our list of phases has no other structure of this formula, so none was compared.", "The moments on neptunium are the spins alone, without the orbital moment, which opposes the spin and is usually as large or larger. The real moments on neptunium, and their order, may be quite different, or they may vanish.", "Actinium and neptunium have no stable isotopes, so this crystal is radioactive.", "The formation energy isn't corrected for spin–orbit coupling.", "In our tests on NpO₂ and PuO₂, the gap in r²SCAN+U was 0.9 to 1.4 eV too narrow (against the measured gaps in McCleskey et al., J. Appl. Phys. 113, 013515, 2013).", "With spin–orbit coupling a gap in r²SCAN+U is usually too narrow, so it needn't be nearer the real one than the gap without.", "r²SCAN+U can choose the wrong magnetic order, or give one to a crystal that really has none."], "caution": "Some of these results are doubtful; see the notes after them.", "values": {"formation_energy_eV_per_atom": -3.66, "energy_above_hull_meV_per_atom": 0, "band_gap_eV": 2.66, "gap_is_direct": false, "least_direct_gap_eV": 2.67, "density_g_per_cm3": 8.58, "volume_Å3_per_atom": 18.25, "magnetic_order": "ferromagnetic", "kind_of_order_is_decided_in_this_method": false, "net_moment_μB_per_formula_unit": 1.0, "band_gap_with_spin_orbit_eV": 2.38, "dimensions_of_bonding": 3, "is_polar": false, "nearest_neighbours_Å": {"Np–O": 2.1, "Ac–O": 2.44}, "neighbours": {"Ac": "7 O at 2.44 to 2.87 Å", "Np": "6 O at 2.10 Å [NpO₆ octahedron, angles 84 to 96°]", "O1": "4 Ac at 2.44 to 2.53 Å", "O2": "1 Np at 2.10 Å and 3 Ac (1 at 2.65, 1 at 2.71 and 1 at 2.87 Å)"}, "shortest_distances_of_other_pairs_Å": {"Ac–Np": 3.96, "Ac–Ac": 3.97}, "lowest_mixture_of_other_formulas": [{"formula": "Ac3NpO7", "space_group": "Cmcm", "share_of_atoms": 0.579, "formation_energy_eV_per_atom": -3.685, "structure_is_from": "Alexandria"}, {"formula": "Ac2O3", "space_group": "P-3m1", "share_of_atoms": 0.263, "formation_energy_eV_per_atom": -3.688, "structure_is_from": "the Materials Project"}, {"formula": "Ac2O2(O2)", "space_group": "C2/m", "share_of_atoms": 0.158, "formation_energy_eV_per_atom": -3.186, "structure_is_by_analogy": true}], "energy_above_that_mixture_meV_per_atom": -52}, "structure": {"cell": {"a": 10.789, "c": 10.318}, "sites": [["Ac", "18f", 0.046, 0.2536, 0.6488], ["Np", "3a", 0, 0, 0], ["O", "18f", 0.0379, 0.2273, 0.4046], ["O", "18f", 0.0408, 0.183, 0.8953]], "relaxed_in": "r²SCAN+U (U = 1 eV on Np)", "before_relaxation": {"source": "a calculated one from the Alexandria database", "space_group": "R-3", "cell": {"a": 10.826, "c": 10.348}, "sites": [["Ac", "18f", 0.0455, 0.2533, 0.6486], ["Np", "3a", 0, 0, 0], ["O", "18f", 0.0374, 0.2272, 0.4044], ["O", "18f", 0.0396, 0.183, 0.895]]}}, "notes_on_the_results": {"notes": ["Another state ties with parallel spins, which are shown by convention.", "Through its 7 O, Ac shares edges with 8 Ac and 1 Np, and corners with 2 Ac and 1 Np. Through its 6 O, Np shares edges with 6 Ac, and corners with 6 Ac.", "The relaxed crystal is itself among the listed phases, one from Alexandria.", "The magnetic order is undecided, since the lowest states are too close to rank with confidence. The spins lie 7.1 Å or more apart and hardly couple, so they would be paramagnetic at all but the lowest temperatures.", "Occupations of the f shells' natural orbitals, out of 1 for each spin, with U = 1 eV on Np: Np, majority 0.99, 0.38, 0.37 × 2, 0.14, 0.12 × 2 and minority 0.28, 0.25 × 2, 0.13, 0.11 × 2, 0.00. These 5f orbitals are found without spin–orbit coupling, which would mix them, so the real states are combinations of them.", "The electrons with a U may settle in several states, and this is the lowest that a search found in this cell.", "The band gap is indirect, from a point near k = (0.34, 0.22, 0.14) to the zone-boundary point k = (0.5, 0, 0.5). At their nearest, the two edges' k-points lie 0.26 Å⁻¹ apart. Both edges of the gap belong to the majority spin. The least direct gap within one spin lies at a point near k = (0.35, 0.23, 0.15). Here k is in the reciprocal axes of the conventional cell."]}, "run_times": {"relaxation_and_ground_state": ["The learned potential PET-OMat, first guess at the structure, which DFT may not use (19 atoms): 11 s on 4 vCPUs (Intel Xeon).", "r²SCAN+U single point, 6 runs (19 atoms): from 35 s (3×3×3 k-mesh, spin-polarised, light settings) to 1.8 min (54 k-points, spin-polarised) on 4 vCPUs (Intel Xeon), summing to 5.9 min.", "r²SCAN+U single point, 7 runs (spin-polarised): from 32 s (19 atoms, 4×4×4 k-mesh, light settings) to 2.0 min (38 atoms, 4×4×4 k-mesh) on 16 vCPUs (Intel Xeon), summing to 8.1 min.", "r²SCAN+U search for the lowest filling of the orbitals, 2 runs (19 atoms, 2×2×2 k-mesh, spin-polarised, light settings): 29 s to 2.8 min each on 4 vCPUs (Intel Xeon).", "r²SCAN+U relaxation (19 atoms, 54 k-points, spin-polarised, 6 steps): 58 s on 16 vCPUs (AMD EPYC).", "r²SCAN+U single point with band energies, 4 runs (19 atoms, spin-polarised): from 19 s (3×3×3 k-mesh, bands at 14 k-points) to 56 s (128 k-points, bands at 30 k-points) on 16 vCPUs, summing to 2.1 min.", "r²SCAN+U+SOC single point with band energies, 2 runs (19 atoms, 3×3×3 k-mesh): 1.9 min (bands at 14 k-points) and 30 min (with a search for the band edges over many further k-points) on 16 vCPUs (Intel Xeon).", "Together these used 12 vCPU-hours."]}}